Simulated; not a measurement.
{"formula": "Cs3LaY2S6", "space_group": "C2/m", "property": "Bader charges", "method": {"name": "r²SCAN+rVV10, with Bader's analysis of the density", "program": "our DFT code", "known_error": "In our tests on over 100 crystals, our DFT code's and VASP's mean charges of an element differed by 0.01 e in the median, and by about 0.3 e at most, in perchlorates, where our DFT code's match a calculation with all the electrons."}, "notes": ["A Bader charge is not an oxidation state: in a salt it's usually smaller, and in an alloy it also counts how the atoms share the space.", "Our own script averages the atoms' charges, and gives any maximum of the density on a bond between two like atoms of a non-metal or metalloid to those atoms.", "The remaining notes are on the crystal's structure and ground state.", "The gap in r²SCAN+rVV10 is typically 20 to 30% too narrow, by our tests."], "structure": {"cell": {"a": 7.179, "b": 12.434, "c": 8.376, "beta": 106.6}, "sites": [["Cs", "2a", 0, 0, 0], ["Cs", "4g", 0, 0.3354, 0], ["La", "2d", 0, 0.5, 0.5], ["Y", "4h", 0, 0.1668, 0.5], ["S", "4i", 0.2156, 0, 0.6843], ["S", "8j", 0.2348, 0.327, 0.6854]], "relaxed_in": "r²SCAN+rVV10", "starting_structure": "a calculated one from the Alexandria database"}, "values": {"mean_charges_e": {"Cs": 0.79, "La": 1.92, "Y": 2.04, "S": -1.39}, "mean_basin_volumes_Å3": {"Cs": 35.9, "La": 21.3, "Y": 14.8, "S": 33.3}}, "ground_state": {"method": "r²SCAN+rVV10", "program": "our DFT code", "energy_above_hull_meV_per_atom": 8, "magnetic_order": "none"}, "run_times": {"this_property": ["Our DFT code, r²SCAN+rVV10 single point with Bader charges (12 atoms, 108 k-points): 14 s on 16 vCPUs (Intel Xeon)."]}}